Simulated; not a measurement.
{"formula": "LaFe2GeP", "space_group": "I4mm", "property": "band gap", "method": {"name": "HSE06, without phonons or spin–orbit coupling", "program": "dft", "known_error": "In our tests HSE06 closed several narrow gaps, of up to 0.3 eV, and an optical one of 0.75 eV. A zero can also be false where the real crystal has a lower symmetry."}, "notes": ["The run keeps the crystal's symmetry, so it could miss a gap that needs orbitals or charges to order.", "The remaining notes are on the crystal's structure and ground state.", "r²SCAN puts the magnetic metals Cr, Fe and Co too low in energy beside many of their compounds, so one that has been made can seem unstable, most of all where that element is among its competing phases.", "r²SCAN can give a metal moments that are too large, or that the real one lacks, and can choose the wrong order."], "caution": "The crystal's structure or ground state is in some doubt; see the notes after the results.", "structure": {"cell": {"a": 4.027, "c": 10.695}, "sites": [["La", "2a", 0, 0, 0], ["Fe", "4b", 0, 0.5, 0.2374], ["Ge", "2a", 0, 0, 0.3619], ["P", "2a", 0, 0, 0.6341]], "relaxed_in": "r²SCAN", "starting_structure": "a calculated one, made by putting other elements into a structure from the Materials Project or the Crystallography Open Database and relaxing it with the learned potential PET-OMat"}, "values": {"band_gap_eV": 0.0}, "ground_state": {"method": "r²SCAN", "program": "dft", "energy_above_hull_meV_per_atom": 110, "band_gap_eV": 0.0, "magnetic_order": "antiferromagnetic"}, "notes_on_the_results": {"notes": ["The remaining notes are on the crystal's structure and ground state.", "In its magnetic order, a distortion strains the crystal by up to 1.4%, which is averaged out in the structure that is given."]}, "run_times": {"this_property": ["HSE06 single point with band energies (10 atoms, 90 k-points, bands at 10 k-points, spin-polarised): 10 min on 16 vCPUs (AMD EPYC).", "HSE06 single point, with its SCF unconverged, 2 runs (10 atoms, 90 k-points, spin-polarised): 1.8 to 3.0 min each on 16 vCPUs (AMD EPYC).", "Together these used 4.0 vCPU-hours."]}}